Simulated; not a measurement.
{"formula": "AgBC4N4", "space_group": "P-43m", "property": "Bader charges", "method": {"name": "r²SCAN, with Bader's analysis of the density", "program": "our DFT code", "known_error": "In our tests on over 100 crystals, our DFT code's and VASP's mean charges of an element differed by 0.01 e in the median, and by about 0.3 e at most, in perchlorates, where our DFT code's match a calculation with all the electrons."}, "notes": ["A Bader charge is not an oxidation state: in a salt it's usually smaller, and in an alloy it also counts how the atoms share the space.", "Our own script averages the atoms' charges, and gives any maximum of the density on a bond between two like atoms of a non-metal or metalloid to those atoms.", "The remaining notes are on the crystal's structure and ground state.", "The gap in r²SCAN is typically 20 to 30% too narrow, by our tests."], "structure": {"cell": {"a": 5.744}, "sites": [["Ag", "1a", 0, 0, 0], ["B", "1b", 0.5, 0.5, 0.5], ["C", "4e", 0.3408, 0.3408, 0.3408], ["N", "4e", 0.2251, 0.2251, 0.2251]], "relaxed_in": "r²SCAN", "starting_structure": "a calculated one from the Materials Project"}, "values": {"mean_charges_e": {"Ag": 0.77, "B": 2.14, "C": 0.6, "N": -1.32}, "mean_basin_volumes_Å3": {"Ag": 23.4, "B": 2.0, "C": 12.9, "N": 23.8}}, "ground_state": {"method": "r²SCAN", "program": "our DFT code", "energy_above_hull_meV_per_atom": 585, "magnetic_order": "none"}, "notes_on_the_results": {"notes": ["The basins leave out 9% of the cell, where the density is under 0.001 electrons per bohr³."]}, "run_times": {"this_property": ["Our DFT code, r²SCAN single point with Bader charges (10 atoms, 256 k-points): 20 s on 4 vCPUs (AMD EPYC)."]}}